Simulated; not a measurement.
{"formula": "Zn2NiF6", "space_group": "C2/m", "property": "effective masses", "method": {"name": "r²SCAN+U without spin–orbit coupling or phonons, as the bare bands' conductivity masses, averaged over each edge's carriers at 300 K", "program": "The DFT code and BoltzTraP2 26.3.1"}, "notes": ["A carrier's mass is the harmonic mean over directions.", "The distance to the next band is the least at one k-point, among the states within 0.1 eV of the edge.", "The masses are averaged over magnetic domains.", "The moments are held in their order, which a real crystal may have lost at 300 K. Another order, even of nearly the same energy, can halve or double a heavy mass.", "Values are capped at 50 mₑ. A heavier mass is only rough, and the interpolation's noise can make it far too light.", "These masses can depend strongly on the U, and with the same U two codes differed by a quarter in one of our tests. Real carriers in such a crystal may hop as small polarons, which are left out.", "The remaining notes are on the crystal's structure and ground state.", "In our tests on five chlorides and bromides, the gap in r²SCAN with a U was up to 1.5 eV too narrow. We have tested no fluoride, whose gap may be several eV too narrow.", "r²SCAN+U can choose the wrong magnetic order, or give one to a crystal that really has none."], "caution": "Some of these results are doubtful; see the notes after them.", "values": {"electron_mass_mₑ": 21, "electron_masses_by_direction_mₑ": {"along b": 8.0, "at 5° from a": "over 50", "at 5° from the normal to the ab plane": "over 50"}, "electron_density_of_states_mass_mₑ": 19, "effective_density_of_conduction_states_at_300_K_per_cm3": 2.1e+21, "distance_to_the_next_conduction_band_of_its_spin_eV": 0.0, "hole_mass_mₑ": 4.0, "hole_masses_by_direction_mₑ": {"along b": 1.9, "at 25° from the normal to the ab plane": 6.7, "along [10−1]": 18}, "hole_density_of_states_mass_mₑ": 15, "effective_density_of_valence_states_at_300_K_per_cm3": 1.4e+21, "distance_to_the_next_valence_band_of_its_spin_eV": 0.01}, "structure": {"cell": {"a": 10.172, "b": 3.637, "c": 6.538, "beta": 116.48}, "sites": [["Zn", "4i", 0.1759, 0, 0.6377], ["Ni", "2a", 0, 0, 0], ["F", "4i", 0.0062, 0, 0.7067], ["F", "4i", 0.297, 0, 0.4146], ["F", "4i", 0.3652, 0, 0.9208]], "relaxed_in": "r²SCAN+U (U = 2.4 eV on Ni)", "starting_structure": "a calculated one from the Alexandria database"}, "ground_state": {"method": "r²SCAN+U", "program": "dft", "energy_above_hull_meV_per_atom": 105, "magnetic_order": "antiferromagnetic"}, "notes_on_the_results": {"notes": ["Electrons: 8.00 mₑ along b, 71 at 5° from a and 260 at 5° from the normal to the ab plane, with a harmonic mean of 21.0. Their density-of-states mass, with all bands and valleys, is 19.3 mₑ. At the edge's own wavevector, the next band of its spin lies 0.47 eV higher. Among the states within 0.1 eV of the edge, that vertical distance falls to zero.", "The magnetic cell is twice as large as the crystal's primitive cell. That folds the bands, so the next band can be the same one, brought from another wavevector.", "A check of the slopes at some points suggests that the interpolation makes the holes about 11% too light."], "on_the_method": {"known_error": "We have no test on magnets or on bands as narrow as its electrons' and holes', whose masses depend strongly on the functional and the U, and whose real carriers often hop as small polarons."}}, "run_times": {"this_property": ["r²SCAN+U single point with band energies, 6 runs (18 atoms, 200 k-points, spin-polarised): from 23 s (bands at 1 k-point) to 65 s (bands at 320 k-points) on 16 vCPUs (AMD EPYC), summing to 4.3 min.", "BoltzTraP2, band interpolation and Boltzmann transport (18 atoms, 12 bands, 676 irreducible k-points): 19 s on 4 vCPUs (AMD EPYC).", "Together these used 71 vCPU-minutes."]}}